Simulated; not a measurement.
{"formula": "C15H9BrN6O8", "space_group": "P-1", "property": "electric field gradients and quadrupole couplings", "method": {"name": "r²SCAN+rVV10", "program": "dft", "known_error": "In our tests on 74 crystals, 83 quadrupole couplings of various elements lay typically 10% from the measured ones, and within 25% four times in five, though small ones can be far off."}, "notes": ["The gradients are for atoms at rest. Vzz is the tensor's principal value of largest size. A coupling is the size of eQVzz/h, for the isotope's tabulated quadrupole moment Q (Stone, IAEA, INDC(NDS)-0833, 2021). A site's number counts its element's sites in the structure's order.", "Our tests had no ²H, and no ¹⁴N in a molecule. Where water or a CH₃, NH₃ or NH₄ group turns, a measured coupling is an average, and can be far smaller."], "caution": "Some of these results are doubtful; see the notes after them.", "structure": {"cell": {"a": 7.076, "b": 9.601, "c": 12.912, "alpha": 94.22, "beta": 104.96, "gamma": 102.97}, "sites": [["C", "2i", -0.0004, 0.3408, 0.392], ["C", "2i", 0.007, 0.7675, 0.1024], ["C", "2i", 0.0417, 0.5485, 0.1767], ["C", "2i", 0.0569, 0.3416, 0.8402], ["C", "2i", 0.1128, 0.438, 0.3473], ["C", "2i", 0.1687, 0.7625, 0.0615], ["C", "2i", 0.1974, 0.6327, 0.7659], ["C", "2i", 0.1966, 0.5421, 0.1286], ["C", "2i", 0.2617, 0.6502, 0.0708], ["C", "2i", 0.3432, 0.9885, 0.376], ["C", "2i", 0.356, 0.8103, 0.6673], ["C", "2i", 0.368, 0.133, 0.4114], ["C", "2i", 0.3904, 0.9568, 0.7052], ["C", "2i", 0.4577, 0.9408, 0.3158], ["C", "2i", 0.4805, 0.7657, 0.6117], ["H", "2i", 0.0362, 0.3002, 0.4684], ["H", "2i", 0.0652, 0.1444, 0.9084], ["H", "2i", 0.1761, 0.3381, 0.8019], ["H", "2i", 0.2693, 0.4989, 0.3745], ["H", "2i", 0.2775, 0.1657, 0.4601], ["H", "2i", 0.3277, 0.6431, 0.8339], ["H", "2i", 0.385, 0.6471, 0.0365], ["H", "2i", 0.442, 0.8268, 0.2934], ["H", "2i", 0.4538, 0.6512, 0.5852], ["O", "2i", 0.0855, 0.9471, 0.743], ["O", "2i", 0.1147, 0.9216, 0.4732], ["O", "2i", 0.1823, 0.7523, 0.3798], ["O", "2i", 0.2119, 0.9981, 0.0291], ["O", "2i", 0.2183, 0.3133, 0.1674], ["O", "2i", 0.346, 0.8595, 0.9457], ["O", "2i", 0.3435, 0.1249, 0.8247], ["O", "2i", 0.4227, 0.4266, 0.0846], ["N", "2i", 0.0125, 0.548, 0.7515], ["N", "2i", 0.1914, 0.704, 0.6811], ["N", "2i", 0.2009, 0.8794, 0.4111], ["N", "2i", 0.2478, 0.8828, 0.0077], ["N", "2i", 0.2632, 0.0127, 0.7624], ["N", "2i", 0.2875, 0.4187, 0.1288], ["Br", "2i", 0.373, 0.3803, 0.6455]], "relaxed_in": "r²SCAN+rVV10", "starting_structure": "a measured one from the Crystallography Open Database"}, "values": {"sites": {"C1": {"Vzz_1e21_V_per_m2": -3.19, "asymmetry": 0.45}, "C2": {"Vzz_1e21_V_per_m2": 3.96, "asymmetry": 0.34}, "C3": {"Vzz_1e21_V_per_m2": -2.8, "asymmetry": 0.29}, "C4": {"Vzz_1e21_V_per_m2": 3.32, "asymmetry": 0.4}, "C5": {"Vzz_1e21_V_per_m2": -3.19, "asymmetry": 0.49}, "C6": {"Vzz_1e21_V_per_m2": -2.95, "asymmetry": 0.51}, "C7": {"Vzz_1e21_V_per_m2": -2.4, "asymmetry": 0.07}, "C8": {"Vzz_1e21_V_per_m2": -2.53, "asymmetry": 0.84}, "C9": {"Vzz_1e21_V_per_m2": 3.46, "asymmetry": 0.35}, "C10": {"Vzz_1e21_V_per_m2": -3.0, "asymmetry": 0.54}, "C11": {"Vzz_1e21_V_per_m2": -2.78, "asymmetry": 0.42}, "C12": {"Vzz_1e21_V_per_m2": 3.94, "asymmetry": 0.3}, "C13": {"Vzz_1e21_V_per_m2": -2.57, "asymmetry": 0.74}, "C14": {"Vzz_1e21_V_per_m2": 3.63, "asymmetry": 0.41}, "C15": {"Vzz_1e21_V_per_m2": 3.3, "asymmetry": 0.37}, "H1": {"Vzz_1e21_V_per_m2": 2.75, "asymmetry": 0.08, "isotope": "2H", "quadrupole_coupling_size_MHz": 0.19, "highest_NQR_line_MHz": 0.146}, "H2": {"Vzz_1e21_V_per_m2": 2.74, "asymmetry": 0.03, "isotope": "2H", "quadrupole_coupling_size_MHz": 0.189, "highest_NQR_line_MHz": 0.143}, "H3": {"Vzz_1e21_V_per_m2": 2.59, "asymmetry": 0.06, "isotope": "2H", "quadrupole_coupling_size_MHz": 0.179, "highest_NQR_line_MHz": 0.137}, "H4": {"Vzz_1e21_V_per_m2": 2.67, "asymmetry": 0.1, "isotope": "2H", "quadrupole_coupling_size_MHz": 0.185, "highest_NQR_line_MHz": 0.143}, "H5": {"Vzz_1e21_V_per_m2": 2.75, "asymmetry": 0.03, "isotope": "2H", "quadrupole_coupling_size_MHz": 0.19, "highest_NQR_line_MHz": 0.144}, "H6": {"Vzz_1e21_V_per_m2": 2.71, "asymmetry": 0.14, "isotope": "2H", "quadrupole_coupling_size_MHz": 0.187, "highest_NQR_line_MHz": 0.147}, "H7": {"Vzz_1e21_V_per_m2": 2.79, "asymmetry": 0.02, "isotope": "2H", "quadrupole_coupling_size_MHz": 0.193, "highest_NQR_line_MHz": 0.146}, "H8": {"Vzz_1e21_V_per_m2": 2.67, "asymmetry": 0.05, "isotope": "2H", "quadrupole_coupling_size_MHz": 0.184, "highest_NQR_line_MHz": 0.14}, "H9": {"Vzz_1e21_V_per_m2": 2.67, "asymmetry": 0.06, "isotope": "2H", "quadrupole_coupling_size_MHz": 0.185, "highest_NQR_line_MHz": 0.141}, "O1": {"Vzz_1e21_V_per_m2": -22.4, "asymmetry": 0.64, "isotope": "17O", "quadrupole_coupling_size_MHz": 13.9, "highest_NQR_line_MHz": 3.89}, "O2": {"Vzz_1e21_V_per_m2": -22.5, "asymmetry": 0.6, "isotope": "17O", "quadrupole_coupling_size_MHz": 13.9, "highest_NQR_line_MHz": 3.94}, "O3": {"Vzz_1e21_V_per_m2": -22.4, "asymmetry": 0.62, "isotope": "17O", "quadrupole_coupling_size_MHz": 13.9, "highest_NQR_line_MHz": 3.9}, "O4": {"Vzz_1e21_V_per_m2": -22.9, "asymmetry": 0.56, "isotope": "17O", "quadrupole_coupling_size_MHz": 14.2, "highest_NQR_line_MHz": 4.03}, "O5": {"Vzz_1e21_V_per_m2": -23.1, "asymmetry": 0.57, "isotope": "17O", "quadrupole_coupling_size_MHz": 14.3, "highest_NQR_line_MHz": 4.06}, "O6": {"Vzz_1e21_V_per_m2": -22.1, "asymmetry": 0.66, "isotope": "17O", "quadrupole_coupling_size_MHz": 13.7, "highest_NQR_line_MHz": 3.83}, "O7": {"Vzz_1e21_V_per_m2": -22.1, "asymmetry": 0.63, "isotope": "17O", "quadrupole_coupling_size_MHz": 13.7, "highest_NQR_line_MHz": 3.84}, "O8": {"Vzz_1e21_V_per_m2": -21.8, "asymmetry": 0.71, "isotope": "17O", "quadrupole_coupling_size_MHz": 13.5, "highest_NQR_line_MHz": 3.74}, "N1": {"Vzz_1e21_V_per_m2": -5.76, "asymmetry": 0.21, "isotope": "14N", "quadrupole_coupling_size_MHz": 2.85, "highest_NQR_line_MHz": 2.29}, "N2": {"Vzz_1e21_V_per_m2": -5.81, "asymmetry": 0.19, "isotope": "14N", "quadrupole_coupling_size_MHz": 2.87, "highest_NQR_line_MHz": 2.29}, "N3": {"Vzz_1e21_V_per_m2": -2.1, "asymmetry": 0.16, "isotope": "14N", "quadrupole_coupling_size_MHz": 1.04, "highest_NQR_line_MHz": 0.818}, "N4": {"Vzz_1e21_V_per_m2": -2.04, "asymmetry": 0.16, "isotope": "14N", "quadrupole_coupling_size_MHz": 1.01, "highest_NQR_line_MHz": 0.796}, "N5": {"Vzz_1e21_V_per_m2": -1.69, "asymmetry": 0.38, "isotope": "14N", "quadrupole_coupling_size_MHz": 0.834, "highest_NQR_line_MHz": 0.704}, "N6": {"Vzz_1e21_V_per_m2": -1.83, "asymmetry": 0.11, "isotope": "14N", "quadrupole_coupling_size_MHz": 0.906, "highest_NQR_line_MHz": 0.703}, "Br": {"Vzz_1e21_V_per_m2": -0.9, "asymmetry": 0.48, "Vzz_axis": "at 40° to the line to its nearest atom, an H", "isotope": "79Br", "quadrupole_coupling_size_MHz": 6.7, "highest_NQR_line_MHz": 3.48}}}, "ground_state": {"method": "r²SCAN+rVV10", "program": "dft", "energy_above_hull_meV_per_atom": 562, "magnetic_order": "none"}, "notes_on_the_results": {"notes": ["By Löwdin's projections, Br's p orbital along the axis of Vzz holds 1.92 electrons, and the two across it 1.91 each on average. These counts move charge from anions to cations, so they compare only between sites with like neighbours, and to about 0.03 electron. In our tests an imbalance of under 0.2 electron followed the gradient poorly.", "Where the asymmetry is near 1, Vzz's sign and axis say little.", "The remaining notes are on the crystal's structure and ground state.", "In our tests on crystals of molecules, so narrow a gap in r²SCAN+rVV10 was typically 25 to 40% narrower than HSE06's, which may itself be too narrow."]}, "run_times": {"this_property": ["r²SCAN+rVV10 single point with electric field gradients (78 atoms, 56 k-points): 67 s on 16 vCPUs (Intel Xeon).", "r²SCAN+rVV10 single point (78 atoms, 56 k-points): 90 s on 16 vCPUs (Intel Xeon).", "Together these used 42 vCPU-minutes."]}}